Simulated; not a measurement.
{"material": "amorphous P₀.₆Zr₀.₄O₂.₃ on 4H-SiC", "family": "amorphous insulators on GaN and silicon carbide", "design": {"channel": "4H-SiC", "host": "P", "guest": "Zr", "share": 0.4, "nitrogen": 0}, "what": "one cell of amorphous P₀.₆Zr₀.₄O₂.₃", "formula": "Zr12O69P18", "method": "Quenched from the melt with the learned potential PET-MAD, which also gave the vibrations, and relaxed with its cell in r²SCAN (our DFT code). The gap with vibrations is from one snapshot, so its difference from the gap at rest is noisy. A gap is at Γ. It passes over one filled level for every 20 anions, and up to as many empty ones that are spread over fewer than ten atoms. The optical permittivity is from r²SCAN in VASP.", "check_against_measurements": {"summary": "Barriers for holes were compared with 18 photoemission values from three groups, mostly of simple oxides on GaN. A change of insulator within one group's values was 0.63 eV off, against 1.03 eV for predicting no change, but among the metal oxides alone it was hardly better than predicting no change. Barriers for electrons failed the same check (1.6 eV off, no better than no change), and oxynitrides, the interface's own dipole and the other properties are unchecked.", "properties": {"barrier for holes": {"bar": "missed, with an error in a change of 0.63 eV, where 0.5 was allowed and predicting no change gives 1.03", "least_change_taken_as_resolved": "0.65 eV"}}, "failed": {"barrier for electrons": "an error in a change of 1.63 eV, against a bar of 0.50 and 1.60 for predicting no change"}}, "known_limit": "Against 12 measured cases on GaN and SiC, ten of this method's conduction edges were within about 0.8 eV, as often high as low. MgO's was about 3 eV too low, and that of an oxide of Al and Ti 1.5 eV too high. So a change in the barrier for electrons between insulators was no better than predicting none.", "caveats": ["By our own rule, a cell is partly crystallised if its cations' strongest Bragg peak is over half a perfect crystal's. Glassy ones have 0.15 to 0.4 of it, and some lie between.", "The hybrid's gaps of these glasses can miss those of real films by about 2 eV either way. Silica's is 9.9 eV against a measured 8.9 (Afanas'ev and Stesmans, 2000), and MgO's barriers on GaN are 2.3 eV for holes and 0.1 for electrons, against a measured 1.2 and 2.8 (Supardan and colleagues, 2019)."], "quench_ps": 14.4, "partly_crystallised": false, "density_g_cm3": 3.046, "optical_permittivity_zz": 2.702, "gap_ev": {"r2scan": 4.445, "hse06": 5.647, "dielectric_dependent_pbe0": 7.663, "dielectric_dependent_pbe0_with_vibrations": 7.268}, "cations": {"P": {"anions_around": 4.0, "median_bond_angstrom": 1.526}, "Zr": {"anions_around": 6.167, "median_bond_angstrom": 2.116}}, "largest_force_left_ev_angstrom": 0.053, "structure_from_learned_potential": {"lattice_angstrom": [[11.418, 0.0, 0.0], [0.0, 11.418, 0.0], [0.0, 0.0, 11.418]], "sites_fractional": [["O", 0.8714, 0.1504, 0.8023], ["Zr", 0.0401, 0.0178, 0.1249], ["O", 0.3163, 0.658, 0.9503], ["O", 0.6935, 0.4668, 0.0086], ["Zr", 0.7948, 0.42, 0.1547], ["O", 0.4105, 0.1237, 0.3666], ["O", 0.1718, 0.7229, 0.4107], ["Zr", 0.4764, 0.9728, 0.2988], ["O", 0.3724, 0.5066, 0.6383], ["O", 0.6442, 0.1249, 0.4705], ["P", 0.6564, 0.2598, 0.5006], ["O", 0.0548, 0.8757, 0.5894], ["O", 0.3371, 0.3162, 0.5363], ["O", 0.9977, 0.2485, 0.4396], ["O", 0.2803, 0.6579, 0.1727], ["P", 0.9875, 0.803, 0.2443], ["P", 0.9577, 0.1811, 0.8985], ["P", 0.9063, 0.3536, 0.437], ["O", 0.1953, 0.2636, 0.3396], ["P", 0.3043, 0.332, 0.0724], ["O", 0.5568, 0.9299, 0.4763], ["O", 0.2114, 0.0629, 0.1255], ["O", 0.039, 0.282, 0.8759], ["P", 0.3289, 0.0793, 0.0635], ["O", 0.1236, 0.6048, 0.0281], ["O", 0.4303, 0.0709, 0.146], ["O", 0.1703, 0.8508, 0.7921], ["O", 0.0268, 0.1462, 0.249], ["O", 0.6756, 0.8511, 0.0573], ["O", 0.3495, 0.4191, 0.983], ["O", 0.8948, 0.4005, 0.3143], ["O", 0.3986, 0.6929, 0.518], ["P", 0.2261, 0.6859, 0.0546], ["O", 0.9429, 0.8631, 0.1236], ["O", 0.645, 0.9987, 0.2665], ["O", 0.1686, 0.4545, 0.5668], ["O", 0.1313, 0.6825, 0.664], ["O", 0.8388, 0.0569, 0.1287], ["O", 0.9342, 0.4564, 0.0719], ["O", 0.1295, 0.0739, 0.4294], ["Zr", 0.0686, 0.4472, 0.9674], ["P", 0.0939, 0.1813, 0.3613], ["P", 0.1502, 0.8189, 0.6634], ["O", 0.3916, 0.6858, 0.7441], ["O", 0.4675, 0.0873, 0.5986], ["O", 0.9341, 0.4334, 0.5369], ["Zr", 0.3325, 0.8429, 0.8745], ["O", 0.5095, 0.1356, 0.8054], ["P", 0.451, 0.6428, 0.6267], ["Zr", 0.1772, 0.8936, 0.4402], ["O", 0.8776, 0.2309, 0.0059], ["O", 0.6937, 0.1152, 0.9714], ["O", 0.9519, 0.5038, 0.8318], ["O", 0.4794, 0.8449, 0.1622], ["O", 0.8432, 0.69, 0.9023], ["O", 0.682, 0.5266, 0.238], ["O", 0.0085, 0.6774, 0.237], ["Zr", 0.3816, 0.285, 0.3638], ["P", 0.7746, 0.1576, 0.0666], ["O", 0.1726, 0.3474, 0.0833], ["O", 0.4953, 0.8003, 0.946], ["O", 0.7354, 0.5252, 0.7975], ["P", 0.6549, 0.4524, 0.8822], ["O", 0.7277, 0.2493, 0.1515], ["O", 0.2965, 0.134, 0.7326], ["O", 0.4173, 0.9438, 0.7548], ["O", 0.093, 0.893, 0.263], ["P", 0.5851, 0.0291, 0.5557], ["O", 0.5744, 0.6612, 0.0997], ["O", 0.7846, 0.286, 0.4561], ["O", 0.6769, 0.3246, 0.8509], ["O", 0.8906, 0.8494, 0.3279], ["O", 0.6574, 0.2698, 0.632], ["O", 0.6673, 0.0222, 0.6604], ["Zr", 0.681, 0.1625, 0.7876], ["O", 0.8903, 0.6311, 0.684], ["P", 0.609, 0.6384, 0.2353], ["O", 0.1784, 0.4871, 0.81], ["Zr", 0.7606, 0.8939, 0.2089], ["O", 0.2614, 0.8548, 0.5953], ["O", 0.3256, 0.4923, 0.416], ["O", 0.3284, 0.209, 0.012], ["O", 0.684, 0.7418, 0.2718], ["O", 0.2097, 0.8162, 0.0303], ["Zr", 0.3245, 0.6812, 0.3506], ["P", 0.4107, 0.0769, 0.7309], ["Zr", 0.0465, 0.5337, 0.6723], ["P", 0.8518, 0.6027, 0.8099], ["O", 0.5755, 0.6169, 0.633], ["P", 0.2969, 0.443, 0.5379], ["O", 0.3709, 0.3369, 0.1875], ["O", 0.4985, 0.6254, 0.3037], ["O", 0.3365, 0.001, 0.9582], ["O", 0.5651, 0.3225, 0.4292], ["O", 0.339, 0.8664, 0.3553], ["P", 0.5544, 0.7961, 0.0631], ["O", 0.5299, 0.4882, 0.8559], ["Zr", 0.3502, 0.5245, 0.8372], ["O", 0.0184, 0.0748, 0.9539]]}, "structure_after_r2scan": {"lattice_angstrom": [[11.226, 0.006, -0.324], [0.006, 11.757, 0.178], [-0.324, 0.178, 11.395]], "sites_fractional": [["O", 0.8429, 0.1656, 0.8087], ["Zr", 0.0339, 0.0362, 0.1244], ["O", 0.3246, 0.6569, 0.9484], ["O", 0.7057, 0.4667, 0.0058], ["Zr", 0.7987, 0.4178, 0.1601], ["O", 0.4179, 0.1256, 0.3616], ["O", 0.176, 0.7195, 0.3911], ["Zr", 0.4754, 0.9729, 0.3077], ["O", 0.3862, 0.5149, 0.6396], ["O", 0.6398, 0.1192, 0.4892], ["P", 0.6602, 0.2496, 0.5111], ["O", 0.0451, 0.8608, 0.5708], ["O", 0.3556, 0.3321, 0.5335], ["O", 0.0065, 0.2299, 0.4494], ["O", 0.2968, 0.6558, 0.1702], ["P", 0.0046, 0.812, 0.2159], ["P", 0.9363, 0.196, 0.9027], ["P", 0.9123, 0.3304, 0.4502], ["O", 0.2, 0.2587, 0.3492], ["P", 0.3197, 0.3269, 0.0636], ["O", 0.5471, 0.932, 0.4951], ["O", 0.2069, 0.0813, 0.1188], ["O", 0.0116, 0.2979, 0.8765], ["P", 0.3249, 0.0803, 0.0583], ["O", 0.1354, 0.5977, 0.0242], ["O", 0.4289, 0.0582, 0.1442], ["O", 0.1617, 0.8373, 0.7806], ["O", 0.0259, 0.1556, 0.249], ["O", 0.6755, 0.8653, 0.0746], ["O", 0.372, 0.4126, 0.979], ["O", 0.8901, 0.3812, 0.3283], ["O", 0.4091, 0.6989, 0.5192], ["P", 0.2366, 0.6805, 0.0502], ["O", 0.9342, 0.8829, 0.1121], ["O", 0.6513, 0.9868, 0.2928], ["O", 0.1804, 0.4599, 0.565], ["O", 0.1237, 0.6738, 0.6552], ["O", 0.831, 0.0664, 0.145], ["O", 0.9445, 0.4474, 0.0862], ["O", 0.1379, 0.0624, 0.4206], ["Zr", 0.0652, 0.4505, 0.9699], ["P", 0.0996, 0.1752, 0.365], ["P", 0.1428, 0.8057, 0.6519], ["O", 0.3937, 0.689, 0.7439], ["O", 0.4492, 0.0902, 0.5958], ["O", 0.9475, 0.4056, 0.549], ["Zr", 0.3251, 0.8467, 0.8746], ["O", 0.476, 0.1418, 0.8035], ["P", 0.4606, 0.6508, 0.6341], ["Zr", 0.1669, 0.8808, 0.428], ["O", 0.8637, 0.2353, 0.0148], ["O", 0.6754, 0.1207, 0.9854], ["O", 0.96, 0.5293, 0.8341], ["O", 0.483, 0.8412, 0.1793], ["O", 0.8031, 0.6897, 0.8453], ["O", 0.6977, 0.5319, 0.2379], ["O", 0.0216, 0.692, 0.1952], ["Zr", 0.3881, 0.2814, 0.3645], ["P", 0.7626, 0.164, 0.0791], ["O", 0.1861, 0.3452, 0.0673], ["O", 0.4901, 0.8161, 0.9591], ["O", 0.7472, 0.486, 0.7892], ["P", 0.6538, 0.45, 0.8814], ["O", 0.7193, 0.2546, 0.1595], ["O", 0.2643, 0.1303, 0.706], ["O", 0.3945, 0.9516, 0.7528], ["O", 0.1139, 0.8981, 0.231], ["P", 0.5709, 0.0302, 0.5716], ["O", 0.584, 0.6732, 0.107], ["O", 0.7944, 0.2622, 0.4789], ["O", 0.6376, 0.323, 0.8645], ["O", 0.9306, 0.8474, 0.3224], ["O", 0.6519, 0.267, 0.6403], ["O", 0.6458, 0.0249, 0.6866], ["Zr", 0.6519, 0.1663, 0.8021], ["O", 0.8784, 0.5975, 0.6541], ["P", 0.6265, 0.6423, 0.2424], ["O", 0.1815, 0.4806, 0.8102], ["Zr", 0.7696, 0.8969, 0.2279], ["O", 0.2551, 0.84, 0.5877], ["O", 0.3311, 0.5083, 0.4147], ["O", 0.3406, 0.2072, 0.0066], ["O", 0.7089, 0.7389, 0.2807], ["O", 0.2135, 0.8064, 0.0226], ["Zr", 0.3385, 0.6877, 0.3485], ["P", 0.3829, 0.0802, 0.7213], ["Zr", 0.0501, 0.5227, 0.6685], ["P", 0.8395, 0.5921, 0.7811], ["O", 0.5885, 0.6332, 0.649], ["P", 0.3093, 0.4538, 0.5348], ["O", 0.3821, 0.3271, 0.186], ["O", 0.5189, 0.6291, 0.3126], ["O", 0.3173, 0.003, 0.9555], ["O", 0.5764, 0.3147, 0.4261], ["O", 0.3398, 0.8685, 0.3587], ["P", 0.5553, 0.8054, 0.0775], ["O", 0.5371, 0.512, 0.8557], ["Zr", 0.3535, 0.5293, 0.8372], ["O", 0.0063, 0.0921, 0.9534]]}, "run_times": ["r²SCAN and HSE06 on the channel's crystal in our DFT code (8 atoms): 8 s on 16 vCPUs (Intel Xeon).", "melt, quench and vibrations of the glass with PET-MAD, 6 runs (99 atoms): 1,820 to 2,513 s each on 4 vCPUs (AMD EPYC).", "r²SCAN relaxation of the glass in our DFT code, 6 runs (99 atoms): 142 to 941 s each on 16 vCPUs (AMD EPYC, Intel Xeon).", "levels of the glass in our DFT code, once with HSE06 and twice with dielectric-dependent PBE0, 6 runs (99 atoms): 174 to 318 s each on 16 vCPUs (AMD EPYC).", "melt and quench of the insulator on the channel with PET-MAD, 10 runs (279 atoms): 937 to 1,573 s each on 16 vCPUs (AMD EPYC, Intel Xeon).", "r²SCAN relaxation of the stack in our DFT code, 10 runs (375 atoms): 216 to 715 s each on 16 vCPUs (Intel Xeon)."]}